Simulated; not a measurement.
{"formula": "Ca2Mg5Ag3", "space_group": "Cmc2_1", "property": "Bader charges", "method": {"name": "r²SCAN, with Bader's analysis of the density", "program": "our DFT code", "known_error": "In our tests on over 100 crystals, our DFT code's and VASP's mean charges of an element differed by 0.01 e in the median, and by about 0.3 e at most, in perchlorates, where our DFT code's match a calculation with all the electrons."}, "notes": ["Sites are numbered by element in the order of the structure's list, and are given only where an element's atoms differ by 0.05 e or more.", "A Bader charge is not an oxidation state: in a salt it's usually smaller, and in an alloy it also counts how the atoms share the space.", "Our own script averages the atoms' charges, and gives any maximum of the density on a bond between two like atoms of a non-metal or metalloid to those atoms.", "Electrons between the atoms, as in an electride, count as an atom's unless the density has a maximum there."], "structure": {"cell": {"a": 4.549, "b": 27.484, "c": 7.497}, "sites": [["Ca", "4a", 0, 0.0241, 0], ["Ca", "4a", 0, 0.3239, 0.0721], ["Mg", "4a", 0, 0.0975, 0.3771], ["Mg", "4a", 0, 0.2086, 0.27], ["Mg", "4a", 0, 0.2086, 0.8787], ["Mg", "4a", 0, 0.3697, 0.5461], ["Mg", "4a", 0, 0.4436, 0.1733], ["Ag", "4a", 0, 0.1133, 0.7573], ["Ag", "4a", 0, 0.2655, 0.5749], ["Ag", "4a", 0, 0.4564, 0.7911]], "relaxed_in": "r²SCAN", "starting_structure": "a calculated one from the Alexandria database"}, "values": {"mean_charges_e": {"Ca": 1.34, "Mg": 1.12, "Ag": -2.75}, "charges_of_unlike_sites_e": {"Mg1": 0.88, "Mg2": 0.95, "Mg3": 1.33, "Mg4": 1.22, "Mg5": 1.2, "Ag1": -2.56, "Ag2": -3.07, "Ag3": -2.63}, "mean_basin_volumes_Å3": {"Ca": 15.8, "Mg": 12.2, "Ag": 47.3}}, "ground_state": {"method": "r²SCAN", "program": "our DFT code", "energy_above_hull_meV_per_atom": 34, "magnetic_order": "none"}, "run_times": {"this_property": ["Our DFT code, r²SCAN single point with Bader charges (20 atoms, 288 k-points): 30 s on 16 vCPUs (AMD EPYC)."]}}